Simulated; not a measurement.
{"formula": "Zr2S", "space_group": "P-3m1", "property": "relaxed structure and formation energy", "method": {"name": "r²SCAN", "program": "dft", "known_error": "On compounds other than oxides and halides in our tests, it missed measured formation enthalpies by 0.06 eV per atom and volumes by 1.6% on average. Its competing phases and elements may have used any of our builds. Put on one zero, their energies agreed within 0.13 meV per atom in nine of ten, but about one magnetic run in fifty ended in another state."}, "notes": ["A learned potential took the relaxation's first steps, and DFT finished it. No distortion of lower symmetry was looked for, except any that an order of spins or orbitals brings, so the crystal may be unstable against one.", "The hull is built from a list of measured and predicted phases of these elements, in the same method. Most of those were relaxed by a learned potential and then loosely by DFT, which in a few left the potential's cell as it was.", "In our tests the cohesive energies of 22 transition metals missed by 0.4 eV per atom on average, and a compound carries its elements' errors in proportion.", "The states at the Fermi level are averaged over about 0.1 eV.", "The formation energy is relative to ω-Zr (lower in r²SCAN than its usual form) and orthorhombic S₈."], "values": {"formation_energy_eV_per_atom": -1.244, "energy_above_hull_meV_per_atom": 6, "cohesive_energy_eV_per_atom": 6.02, "band_gap_eV": 0.0, "states_at_fermi_level_per_eV_per_atom": 0.33, "unenhanced_sommerfeld_coefficient_mJ_per_K2_per_mol_of_atoms": 0.77, "density_g_per_cm3": 5.84, "volume_Å3_per_atom": 20.33, "magnetic_order": "none", "dimensions_of_bonding": 3, "is_polar": false, "nearest_neighbours_Å": {"Zr–S": 2.59}, "neighbours": {"Zr": "3 S at 2.59 Å and 12 Zr (3 at 3.20, 6 at 3.53 and 3 at 3.78 Å)", "S": "6 Zr at 2.59 Å [SZr₆ octahedron, angles 86 to 94°]"}, "lowest_mixture_of_other_formulas": [{"formula": "Zr9S2", "space_group": "I4_1/amd", "share_of_atoms": 0.524, "formation_energy_eV_per_atom": -0.687, "structure_is_from": "the Materials Project"}, {"formula": "ZrS", "space_group": "P-6m2", "share_of_atoms": 0.476, "formation_energy_eV_per_atom": -1.859, "structure_is_by_analogy": true}], "energy_above_that_mixture_meV_per_atom": 2}, "structure": {"cell": {"a": 3.529, "c": 5.655}, "sites": [["Zr", "2d", "1/3", "2/3", 0.2816], ["S", "1a", 0, 0, 0]], "relaxed_in": "r²SCAN", "before_relaxation": {"source": "a calculated one from the Open Quantum Materials Database", "space_group": "P-3m1", "cell": {"a": 3.539, "c": 5.646}, "sites": [["Zr", "2d", "1/3", "2/3", 0.2815], ["S", "1a", 0, 0, 0]]}}, "notes_on_the_results": {"notes": ["Through its 3 S, Zr shares edges with 3 Zr, and corners with 9 Zr (Zr–S–Zr 86 to 180°).", "The crystal lies 6 meV per atom above another structure of this formula, one from the Materials Project in space group Pnnm. That structure has a formation energy of −1.250 eV per atom and 18.7 Å³ per atom, and is listed with 36 atoms in its primitive cell. On its own mesh of k-points, that structure's gap is zero in r²SCAN. The Materials Project or the COD lists a sample in that space group.", "The relaxed crystal is itself among the listed phases, one from OQMD.", "No lower state came from starting with parallel spins."]}, "run_times": {"relaxation_and_ground_state": ["The learned potential PET-MAD, first guess at the structure, which DFT may not use (3 atoms): 11 s on 4 vCPUs (AMD EPYC).", "r²SCAN single point, 4 runs (3 atoms): from 3 s (700 k-points, light settings) to 9 s (700 k-points, spin-polarised, light settings) on 4 vCPUs (AMD EPYC), summing to 23 s.", "r²SCAN relaxation (3 atoms, 756 k-points, 4 steps): 9 s on 4 vCPUs (AMD EPYC).", "r²SCAN relaxation (3 atoms, 3,600 k-points, 5 steps): 8 s on 16 vCPUs (AMD EPYC).", "r²SCAN single point with band energies (3 atoms, 847 k-points, bands at 348 k-points): 8 s on 4 vCPUs (AMD EPYC).", "Together these used 5.5 vCPU-minutes."]}}